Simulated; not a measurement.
{"formula": "FeIn3Ti2O10", "space_group": "P2_1", "property": "electric field gradients and quadrupole couplings", "method": {"name": "r²SCAN+U (U = 2.5 eV on Fe and 1.4 eV on Ti)", "program": "dft", "known_error": "In our tests on 74 crystals, none a known magnet or with a U, 83 quadrupole couplings lay typically 10% from the measured ones, but small ones can be far off, and in four salts with nearly degenerate d orbitals Fe's Mössbauer splittings were mostly 1.6 to 3 times too large."}, "notes": ["The gradients are for atoms at rest. Vzz is the tensor's principal value of largest size. A coupling is the size of eQVzz/h, for the isotope's tabulated quadrupole moment Q (Stone, IAEA, INDC(NDS)-0833, 2021). A site's number counts its element's sites in the structure's order.", "Spin–orbit coupling is left out, which can move the gradients at and beside In. In our tests it moved some heavy elements' by next to nothing, and Bi's in Bi₂Se₃ by over half.", "The gradients are those of the magnetic state, whose order, uneven filling of the orbitals or slight distortion can give a site a gradient or an asymmetry that the structure's symmetry forbids. Where it makes a site's atoms differ, the largest is given. An NQR line leaves out the hyperfine field of that order, which would split it.", "The remaining notes are on the crystal's structure and ground state.", "In our tests on oxides, the gap in r²SCAN with a U missed measured ones by 0.5 eV on average, and was about as often too wide as too narrow.", "r²SCAN+U can choose the wrong magnetic order, or give one to a crystal that really has none."], "caution": "Some of these results are doubtful; see the notes after them.", "structure": {"cell": {"a": 5.925, "b": 10.119, "c": 6.411, "beta": 107.94}, "sites": [["Fe", "2a", 0.1901, 0, 0.493], ["In", "2a", 0.2289, 0.823, 0.9968], ["In", "2a", 0.2489, 0.153, 0.0027], ["In", "2a", 0.2712, 0.4882, 0.005], ["Ti", "2a", 0.2572, 0.6575, 0.5006], ["Ti", "2a", 0.303, 0.3101, 0.5093], ["O", "2a", 0.0531, 0.1985, 0.5031], ["O", "2a", 0.1061, 0.9881, 0.1641], ["O", "2a", 0.1411, 0.6559, 0.1689], ["O", "2a", 0.1431, 0.4727, 0.5005], ["O", "2a", 0.168, 0.32, 0.1714], ["O", "2a", 0.3359, 0.9888, 0.8323], ["O", "2a", 0.3601, 0.6562, 0.8321], ["O", "2a", 0.374, 0.8381, 0.4965], ["O", "2a", 0.3886, 0.3202, 0.8311], ["O", "2a", 0.4372, 0.1208, 0.494]], "relaxed_in": "r²SCAN+U (U = 2.5 eV on Fe and 1.4 eV on Ti)", "starting_structure": "a calculated one from the Materials Project"}, "values": {"sites": {"Fe": {"Vzz_1e21_V_per_m2": 2.79, "asymmetry": 0.99}, "In1": {"Vzz_1e21_V_per_m2": 10.8, "asymmetry": 0.35, "Vzz_axis": "at 74° to its shortest bond (to O)", "isotope": "115In", "quadrupole_coupling_size_MHz": 202, "highest_NQR_line_MHz": 33.3}, "In2": {"Vzz_1e21_V_per_m2": 13.2, "asymmetry": 0.62, "Vzz_axis": "at 81° to its shortest bond (to O)", "isotope": "115In", "quadrupole_coupling_size_MHz": 247, "highest_NQR_line_MHz": 39.8}, "In3": {"Vzz_1e21_V_per_m2": 11.1, "asymmetry": 0.23, "Vzz_axis": "at 69° to its shortest bond (to O)", "isotope": "115In", "quadrupole_coupling_size_MHz": 207, "highest_NQR_line_MHz": 34.4}, "Ti1": {"Vzz_1e21_V_per_m2": -7.89, "asymmetry": 0.09, "isotope": "49Ti", "quadrupole_coupling_size_MHz": 47.1, "highest_NQR_line_MHz": 10.1}, "Ti2": {"Vzz_1e21_V_per_m2": -3.47, "asymmetry": 0.44, "isotope": "49Ti", "quadrupole_coupling_size_MHz": 20.7, "highest_NQR_line_MHz": 4.35}, "O1": {"Vzz_1e21_V_per_m2": -1.82, "asymmetry": 0.49, "isotope": "17O", "quadrupole_coupling_size_MHz": 1.13, "highest_NQR_line_MHz": 0.325}, "O2": {"Vzz_1e21_V_per_m2": -1.73, "asymmetry": 0.8, "isotope": "17O", "quadrupole_coupling_size_MHz": 1.07, "highest_NQR_line_MHz": 0.292}, "O3": {"Vzz_1e21_V_per_m2": 1.73, "asymmetry": 0.83, "isotope": "17O", "quadrupole_coupling_size_MHz": 1.07, "highest_NQR_line_MHz": 0.291}, "O4": {"Vzz_1e21_V_per_m2": -3.77, "asymmetry": 0.58, "isotope": "17O", "quadrupole_coupling_size_MHz": 2.33, "highest_NQR_line_MHz": 0.661}, "O5": {"Vzz_1e21_V_per_m2": 1.48, "asymmetry": 0.81, "isotope": "17O", "quadrupole_coupling_size_MHz": 0.916, "highest_NQR_line_MHz": 0.25}, "O6": {"Vzz_1e21_V_per_m2": -1.35, "asymmetry": 0.73, "isotope": "17O", "quadrupole_coupling_size_MHz": 0.833, "highest_NQR_line_MHz": 0.23}, "O7": {"Vzz_1e21_V_per_m2": 1.78, "asymmetry": 0.8, "isotope": "17O", "quadrupole_coupling_size_MHz": 1.1, "highest_NQR_line_MHz": 0.302}, "O8": {"Vzz_1e21_V_per_m2": 3.1, "asymmetry": 0.99, "isotope": "17O", "quadrupole_coupling_size_MHz": 1.92, "highest_NQR_line_MHz": 0.508}, "O9": {"Vzz_1e21_V_per_m2": -1.48, "asymmetry": 0.67, "isotope": "17O", "quadrupole_coupling_size_MHz": 0.915, "highest_NQR_line_MHz": 0.256}, "O10": {"Vzz_1e21_V_per_m2": 2.12, "asymmetry": 0.47, "isotope": "17O", "quadrupole_coupling_size_MHz": 1.31, "highest_NQR_line_MHz": 0.379}}}, "ground_state": {"method": "r²SCAN+U", "program": "dft", "energy_above_hull_meV_per_atom": 11, "magnetic_order": "antiferromagnetic"}, "notes_on_the_results": {"notes": ["By Löwdin's projections, In1's p orbital along the axis of Vzz holds 0.37 electrons, and the two across it 0.40 each on average; In2's p orbital along the axis of Vzz holds 0.37 electrons, and the two across it 0.40 each on average; In3's p orbital along the axis of Vzz holds 0.37 electrons, and the two across it 0.40 each on average. These counts move charge from anions to cations, so they compare only between sites with like neighbours, and to about 0.03 electron. In our tests an imbalance of under 0.2 electron followed the gradient poorly.", "Where the asymmetry is near 1, Vzz's sign and axis say little."]}, "run_times": {"this_property": ["r²SCAN+U single point with electric field gradients (64 atoms, 60 k-points, spin-polarised): 6.1 min on 16 vCPUs (AMD EPYC).", "r²SCAN+U single point (64 atoms, 60 k-points, spin-polarised): 6.7 min on 16 vCPUs (AMD EPYC).", "Together these used 3.4 vCPU-hours."]}}